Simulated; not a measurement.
{"title": "HBr splitting its H–Br bond, from starts over Zr and O, on hydroxylated monoclinic ZrO₂(-111), with 4.5 bridging OH per nm²", "sort": "an etchant's dissociation", "process": "chemical etching, by neutral molecules or atoms in a vacuum, with no ions, light or solvent", "equation": "the surface + HBr(g) → Br (on 1 Zr) + H (on 1 O)", "notation": "A star marks an atom that is bound to the rest of the solid, a dot a dangling bond, and (g) one molecule or atom in the gas.", "surface": "hydroxylated monoclinic ZrO₂(-111), with 4.5 bridging OH per nm².", "molecules": ["HBr, hydrogen bromide"], "series": [{"series": "A molecule parts over two of the surface's atoms (the proton's relay: none; the surface: hydroxylated monoclinic ZrO₂(-111), with 4.5 bridging OH per nm²; the atoms to which its halves are drawn: Zr and O)", "what_changes": "the etchant", "here": "HBr"}, {"series": "A molecule parts over two of the surface's atoms (the etchant: HBr; the proton's relay: none; the atoms to which its halves are drawn: a cation and O)", "what_changes": "the surface and its site", "here": "hydroxylated monoclinic ZrO₂(-111), with 4.5 bridging OH per nm²; Zr and O"}], "method": {"slab": "The slab was cut from the bulk crystal, with 3 trilayers, of which the lowest is held. Water was split on it, at places that were sought with the learned potential PET-MAD and ranked in r²SCAN+rVV10. Its back has the same ending, which is held too. For this record DFT relaxed all but the 45 held atoms of the slab's 126 (Zr₃₆H₁₂O₇₈), in a periodic cell of 11.97 by 12.18 Å at 114° (1.33 nm²) that is 25 Å high. The cell's sides and the held atoms' places were set beforehand, with our DFT code, another plane-wave PAW code.", "dft": "Plane-wave PAW DFT in VASP 6.6.1, with a cutoff of 500 eV, the Γ point alone, Gaussian smearing of 0.01 eV and a dipole correction. Each gas is one molecule in a box, at the same cutoff. The PAW datasets are VASP's Br_GW, H_GW, O_GW_new and Zr_sv_GW, whose projectors are applied in real space on slabs. Structures were converged on r²SCAN+rVV10's own forces, to 0.03 eV/Å unless a doubt says otherwise, by our optimiser, in which a learned potential only chooses the next point. Each energy is then a single point from a fresh start, with its total moment held at a whole number. Where a closed shell on a slab had orbitals that polarise easily, or a narrow gap, a start with opposed moments was tried too, and a triplet if that won, if the gap was narrow or, in r²SCAN+rVV10, if one atom had filled and empty levels close together. A molecule with a small gap was tried at other total moments. Other methods began from r²SCAN+rVV10's moments, and on a slab kept an open shell's total. The lowest state is given, and that search can miss a lower one. The values in HSE06-D3(BJ), rev-vdW-DF2 and RPBE are such single points on r²SCAN+rVV10's structures, and not those methods' own minima or saddles. RPBE has no dispersion term, so can put a state that dispersion binds, as it does a large adsorbed molecule, far too high. Short launches in RPBE start each run, seed its spins, and print the charges of r²SCAN+rVV10's orbitals, which they then hold still. Their energies and forces, of which VASP can warn, aren't used. HSE06's exact exchange is on VASP's coarser grid (PRECFOCK = Fast), which by an estimate puts about 1% of such cases off by 0.02 to 0.05 eV, or over 10% of a small value.", "search": "Paths were searched with the potential PET-MAD (PET-MAD-S 1.6, learned from r²SCAN without spin), with D3(BJ) added. From 4 choices of reacting atoms it relaxed 128 poses with the bonds half made, tried to climb from 21 of them to saddles, and drove the bonds from 16 other starts, and found 16 paths, repeats included. One of the lowest paths was then tried in DFT. A lower path, or another reaction altogether, may exist. Any barrier between the gas and the path's start wasn't searched for in DFT. Beside those counts, a second search from 34 new starts, with another learned potential, offered DFT no further path.", "zero_point_terms": "They are harmonic, from the vibrations of 11 atoms at and around the reacting bonds, with all the others held. DFT's are from central differences of 0.03 Å, which soften the turning of an X–H, so that a free H₂'s or HF's reads up to about 200i cm⁻¹. "}, "known_errors": ["This sort of step hasn't been checked against measurements. Where 17 saddles from the same search were set against experiments, mostly for small molecules on silicon and metals, r²SCAN+rVV10's energy from the gas was off by 0.38 eV on average (70% of their mean size), and too low in 16. These checks, and any counts of repeated searches, are from calculations in our DFT code, another code. The quickest 26 of 28 steps that were searched afresh in both codes had the same sort of outcome, though in one a search found only a part of the path. Their r²SCAN+rVV10 barriers and other energies differed by a mean 0.018 eV (under 2%), and by at most 0.05 eV but for two reaction energies (0.13 and 0.28 eV), whose searches probably found different products. The other 2 weren't compared.", "In a random 44 steps with a whole barrier, a harder search from another seed moved that by a mean 0.04 eV (3%), and lowered no highest saddle by over 0.05 eV, but in two it found only a barrier 0.3 or 0.5 eV (5 or 48%) higher. Of eight with a partial or stray path, it lowered one by 1.05 eV (75% of those barriers' mean). Of 11 with no barrier, it gave a saddle in one. ", "Energies are electronic ones, extrapolated to no smearing, with no zero-point, thermal or entropy terms and no spin–orbit coupling. They hold for this slab and coverage, and the slab's size wasn't varied for this case."], "reacting_bonds": {"mechanism_searched": "The molecule's Br is drawn towards Zr, but may end elsewhere. Its H is drawn towards O, but may end elsewhere.", "site_and_mechanism": "over two bonded atoms", "bonds_to_break": ["Br127–H128"], "pairs_that_the_search_drew_together": ["Zr100–Br127", "O109–H128"]}, "outcome": "No barrier was found along this path. DFT followed it downhill to the reacted state. It starts 0.18 eV below the reactants apart, with the gas's nearest atom 2.9 Å from one of the surface's.", "values": [{"quantity": "barrier from the path's start to its end", "definition": "No saddle was found, in r²SCAN+rVV10. The other methods didn't test that.", "eV": {"r²SCAN+rVV10": 0.0}}, {"quantity": "reaction energy", "definition": "The energy of the path's end less that of the reactants apart. It's negative where the step releases energy. The product is the minimum in which this path ends, and may not be the lowest.", "eV": {"r²SCAN+rVV10": -1.69, "HSE06-D3(BJ)": -1.86, "rev-vdW-DF2": -1.47, "RPBE": -0.84}, "agreement": "The slab's 3 methods with dispersion agree on the sign, and span 0.39 eV, or 23% of r²SCAN+rVV10's value. RPBE, without dispersion, has the same sign as r²SCAN+rVV10.", "zero_point_term_to_add_eV": {"r²SCAN+rVV10": 0.16}}], "notes": ["A separate search over sites and conformers found no product of this equation alone that lies more than 0.05 eV below this path's."], "states": {"about": "All of these are r²SCAN+rVV10's, unless a key names another method. An atom's number is its place in the cell, and a bonded neighbour is any atom within about 1.3 times the sum of the covalent radii, which at a saddle can be a mere contact. Energies count from the surface before the step, with any arriving gas far away. Stiff vibrations are the harmonic ones above 1300 cm⁻¹, of the atoms around the reacting bonds alone. A slab's gap and edges are those of the whole thin slab at its k-points, surface states and underside included, so they aren't the material's own. Where a molecule has no bound empty level, its LUMO is a state of its box. The dipole is the whole cell's, and is positive where its positive end is on top. Bader's charges are from VASP's smooth valence density, in basins that critic2 found, and in tests lay up to 0.23 e from those of our DFT code (about 6% of Si's, and 10% of H's). ", "in_order": [{"state": "the surface before the step", "is": "a minimum", "bonded_neighbours_Å": {"Zr100": "O79 1.98, O107 2.05, O94 2.09, O113 2.10, O109 2.21, O89 2.32", "O109": "Zr98 2.09, Zr100 2.21, Zr104 2.26"}, "bader_charges_e": {"Zr100": 2.63, "O109": -1.34}, "gap_eV": {"r²SCAN+rVV10": 4.43, "HSE06-D3(BJ)": 5.54}, "band_edges_from_the_vacuum_eV": {"r²SCAN+rVV10": {"highest_filled": -6.52, "lowest_empty": -2.1}, "HSE06-D3(BJ)": {"highest_filled": -7.23, "lowest_empty": -1.69}}, "dipole_e_Å": -0.01}, {"state": "the arriving gas", "is": "a molecule of HBr", "lengths_Å": {"Br127–H128": 1.42}, "stiff_vibrations_per_cm": [2650], "bonded_neighbours_Å": {"Br127": "H128 1.42", "H128": "Br127 1.42"}, "bader_charges_e": {"Br127": -0.13, "H128": 0.13}, "homo_lumo_gap_eV": {"r²SCAN+rVV10": 6.77, "HSE06-D3(BJ)": 7.31}}, {"state": "the path's start", "is": "no minimum, but the point from which DFT's free relaxation began, as the potential's search placed it", "energy_eV": -0.18, "lengths_Å": {"Br127–H128": 1.42, "Zr100–Br127": 4.43, "O109–H128": 2.95}}, {"state": "the path's end", "is": "a minimum", "energy_eV": -1.69, "lengths_Å": {"Br127–H128": 2.25, "Zr100–Br127": 2.82, "O109–H128": 0.99}, "stiff_vibrations_per_cm": [3305], "bonded_neighbours_Å": {"Zr100": "O107 1.99, O79 2.05, O94 2.09, O113 2.11, O89 2.30, O109 2.50, Br127 2.82", "O109": "H128 0.99, Zr98 2.20, Zr104 2.44, Zr100 2.50", "Br127": "Zr100 2.82", "H128": "O109 0.99"}, "bader_charges_e": {"Zr100": 2.62, "O109": -1.38, "Br127": -0.71, "H128": 0.62, "sum over the atoms from the gas": -0.09}, "gap_eV": {"r²SCAN+rVV10": 4.17, "HSE06-D3(BJ)": 5.08}, "dipole_e_Å": -0.42}]}, "structures": {"about": "Positions in Å of the reacting groups and the atoms that hold them, with the vacuum along +z. The minima and saddles are r²SCAN+rVV10's. The slab is periodic in its plane, so two bonded atoms may be printed a cell apart.", "the path's start": "O79 5.21 10.28 12.46; O89 3.11 11.16 13.70; O94 7.26 11.29 14.25; Zr98 8.44 9.49 14.34; Zr100 5.27 10.67 14.40; Zr104 4.96 7.24 14.80; O107 4.86 12.63 14.80; O109 6.52 8.91 14.93; O113 4.00 9.17 15.12; Br127 5.51 10.07 18.78; H128 6.41 9.54 17.81", "the path's end": "O79 5.23 10.29 12.49; O89 3.11 11.16 13.74; O94 7.27 11.24 14.21; Zr98 8.57 9.52 14.28; Zr100 5.25 10.78 14.48; Zr104 4.92 7.15 14.81; O107 4.84 12.72 14.62; O109 6.66 8.82 15.13; O113 4.08 9.11 15.03; Br127 5.82 10.98 17.23; H128 6.55 9.22 16.03"}, "notes_on_the_results": {"doubts": ["Every OH bridges two Zr, whereas half of those on the like face of HfO₂ are terminal, so the two differ in their sites as well as their cation."]}, "run_times": ["search for the step's paths with the learned potential PET-MAD and D3(BJ) (128 atoms): 1,370 s on 16 vCPUs (AMD EPYC).", "starts for a second search with the learned potential PET-MAD and D3(BJ) (128 atoms): 410 s on 8 vCPUs (AMD EPYC).", "searches for saddles and their ends with a learned potential, and not DFT (128 atoms): 13 s on one shared H100.", "r²SCAN+rVV10 relaxation in VASP, with the learned potential PET-MAD choosing the steps, 3 runs (126 to 128 atoms): 476 to 561 s each on 32 vCPUs (AMD EPYC).", "r²SCAN+rVV10 single point in VASP, after a rough start in RPBE, 5 runs (126 to 128 atoms): 313 to 696 s each on 32 vCPUs (AMD EPYC, Intel Xeon).", "r²SCAN+rVV10 relaxation of a molecule in VASP, with the learned potential PET-MAD choosing the steps (2 atoms): 61 s on 8 vCPUs (AMD EPYC).", "r²SCAN+rVV10 single point of a molecule in VASP, after a rough start in RPBE (2 atoms): 95 s on 8 vCPUs (AMD EPYC).", "r²SCAN+rVV10 search for saddles and their ends in VASP, with the learned potential PET-MAD choosing the steps (128 atoms): 4,036 s on 32 vCPUs (AMD EPYC).", "search for the lowest product with the learned potential PET-MAD and D3(BJ) (128 atoms): 487 s on 16 vCPUs (AMD EPYC).", "rev-vdW-DF2 single point of a molecule in VASP, after a rough start in RPBE (2 atoms): 32 s on 8 vCPUs (AMD EPYC).", "RPBE single point of a molecule in VASP, after a rough start in RPBE (2 atoms): 15 s on 8 vCPUs (AMD EPYC).", "HSE06-D3(BJ) single point of a molecule in VASP, after a rough start in RPBE (2 atoms): 23 s on 8 vCPUs (AMD EPYC).", "rev-vdW-DF2 single point in VASP, after a rough start in RPBE, 2 runs (126 to 128 atoms): 361 to 433 s each on 16 vCPUs (AMD EPYC).", "RPBE single point in VASP, after a rough start in RPBE, 2 runs (126 to 128 atoms): 326 to 358 s each on 16 vCPUs (AMD EPYC).", "HSE06-D3(BJ) single point in VASP, after a rough start in RPBE, 2 runs (126 to 128 atoms): 1,287 to 1,395 s each on 32 vCPUs (AMD EPYC).", "r²SCAN+rVV10 force constants by finite differences in VASP, 2 runs (126 to 128 atoms): 5,707 to 17,620 s each on 32 vCPUs (AMD EPYC, Intel Xeon).", "r²SCAN+rVV10 force constants by finite differences in VASP (2 atoms): 238 s on 8 vCPUs (AMD EPYC)."]}